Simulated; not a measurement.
{"property": "hyperfine couplings of a paramagnetic defect, as ESR and ENDOR would see them", "host": "monoclinic ZrO₂", "formula": "ZrO2", "defect": "Ga on a site of Zr next to Ta on a site of Zr", "symbol": "Ga_Zr–Ta_Zr", "charge": 1, "spin_S": "1/2", "method": "Every coupling is calculated by DFT, and not measured, in the plane-wave PAW program VASP 6.6.1 (a patched build), with the tensors as in Szász, Hornos, Marsman and Gali (Phys. Rev. B 88, 075202). Each is under its method's name: the screened hybrid HSE06; DD-PBE0, an unscreened hybrid with a share of 1/ε∞ = 0.206 of exact exchange (with ε∞ from r²SCAN in our DFT code); the meta-GGA r²SCAN; or the GGA PBEsol. With less exact exchange a trapped carrier tends to spread further. The cell has 144 sites, on r²SCAN's lattice from our DFT code, with the Γ point alone, a cutoff of 405 eV and the PAW files Ga_d_GW, O, Ta_sv_GW and Zr_sv_GW. The starting structure and the spin came from an earlier search over sites, shapes and spins, in r²SCAN and HSE06 in our DFT code. HSE06 relaxed it at that spin, aiming at forces under 0.05 eV/Å. Each method was then made self-consistent at that one structure and spin, from HSE06's orbitals. The contact term includes VASP's perturbative term for the core's polarisation at O, which VASP finds with a GGA's potential in every method. It leaves out the frozen core's polarisation at Ga, Ta and Zr. No quadrupole coupling is given for Ta, as the field gradient there depends too much on the PAW file or on spin–orbit coupling. The calculation is scalar-relativistic, with no spin–orbit coupling, and so has no g shift and no orbital term. It has no vibrations either. Nuclear spins, moments and abundances are from EasySpin's table, after Stone (IAEA INDC(NDS)-0658 and 0650).", "lab_check": "For nuclei other than transition-metal guests' own, the method passed its check against 73 measured couplings of 45 centres: HSE06's median error in a coupling's size was 7%, with 65 within 30%. DD-PBE0's was 7%, r²SCAN's 10% and PBEsol's 19%. HSE06's median error in 16 measured quadrupole couplings' sizes was 8%, and 58 of 71 centres had the point group of their source's model. Signs weren't checked, and many of the measured values were read from abstracts or from others' tables. Another 8 measured centres have no finished calculation.", "known_error": "In tests in HSE06 on a few centres, the largest coupling of the atom with the most spin changed by up to 7% in a cell twice as large (5 centres, in SiC, AlN, Si₃N₄ and HfO₂), by up to 3% with a higher cutoff and finer grids (9 centres), and by under 1% when relaxed further (10). In the first two of those tests, weaker couplings changed by up to 11% and 6%. All of those were at the Γ point. For five more centres in smaller cells of InGaZnO₄, In₂O₃ and ZnO, three of them at a mean-value point, the higher cutoff and finer grids changed none by over 4%. In narrower gaps the spin reaches further, and the errors are larger: for Se⁺ in Si, in PBEsol, 512 sites on a mesh changed the nearest Si's coupling by about 20%, and a weaker one by over a factor of two. Each PAW file was tested on a few small radicals or free ions, against all-electron X2C in PySCF in the same functional, with the coupling's operator by our own code. Each isotope below has VASP's error in a for the worst test with s-like spin, and for the worst with pure p or d spin, whose a comes from polarisation alone, where there was such a test. Those errors are percentages of the all-electron HSE06 value, and a positive one lies on the side away from zero. With p or d spin, much of r²SCAN's and PBEsol's difference from HSE06 in a is this error in the core's treatment, so b and the atoms' spins compare the functionals more fairly. The field gradients weren't tested in that way. Quadrupole couplings of B, Zn, Ga, Ge and In may be somewhat off. Searching 61 defects again, with three times the random moves, found a lower state at 7 of their 183 stable charges (4%).", "definitions": "Couplings are for H = S·A·I, with the state's whole spin S, and include the sign of the isotope's magnetic moment. The isotropic part a is the contact term. The axial part b is half of the dipolar principal value of largest size, so an axial tensor has a + 2b along its axis and a − b across it. At g = 2, 28.0 MHz splits a line by 1 mT. Vzz is the electric field gradient's principal value of largest size, and η is |Vxx − Vyy|/|Vzz|. In the methods other than HSE06, b and Vzz are from the principal values whose axes lie nearest to HSE06's. An atom's spin is the net spin, in electrons, of all the space that is nearer to it than to any other atom, so a vacancy's is shared among its neighbours. The parts by angular momentum are those within its PAW sphere, which misses much of a diffuse orbital and can take in some of a neighbour's. Places are in Å from the defect's middle. They and the axes are in the Cartesian frame of the primitive cell below. A small v is a vacancy.", "notes": ["The search met a lower state, at this charge or another, in which the host had rearranged further or another defect had formed. That state wasn't taken as a start.", "No a is given in r²SCAN for Ta. In the other methods it may be well off too, through the PAW file. ", "A small a of Zr is rough, and wasn't used in finding the point group. The couplings were calculated with VASP's fine grid doubled. "], "structure_in_HSE06": {"in_words": "One Ga lies 0.34 Å from a 7-fold site of Zr, with 6 O at 1.91 to 2.15 Å. One Ta lies on a 7-fold site of Zr, with 7 O at 1.95 to 2.26 Å. Those two atoms are 3.75 Å apart.", "atoms_as_element_x_y_z_spin": ["Ga -0.91 -0.09 -1.63 -0.01", "Ta 0.91 0.09 1.63 0.00", "O -2.60 0.80 -1.70 0.02", "O 2.05 1.52 0.96 0.00", "O 0.39 -1.45 0.52 0.00", "O 2.56 -0.96 1.96 0.00", "O 0.18 1.27 -2.63 0.00", "O -1.68 -0.98 -3.28 0.02", "O 0.58 -1.35 -2.25 0.01", "O -0.58 1.18 2.55 0.00", "O -0.17 0.98 -0.03 0.00", "O 1.64 0.76 3.50 0.00", "O -2.00 -1.66 -0.66 0.89", "O -0.18 -1.40 2.95 0.00"]}, "spin_on_all_atoms_by_element": {"HSE06": {"Ga": -0.01, "O": 1.03, "Ta": 0.0, "Zr": -0.03}, "DD-PBE0": {"Ga": -0.01, "O": 1.03, "Ta": 0.0, "Zr": -0.03}, "r²SCAN": {"Ga": -0.01, "O": 1.04, "Ta": 0.0, "Zr": -0.04}, "PBEsol": {"Ga": -0.01, "O": 1.05, "Ta": 0.0, "Zr": -0.04}}, "isotopes": {"⁶⁹Ga": {"I": "3/2", "γ/2π_MHz/T": 10.248, "Q_barn": 0.171, "natural_abundance_percent": 60.108, "tests_on_radicals": {"with s-like spin": {"all_electron_a_in_HSE06_MHz": 1783, "VASP's_error_percent": {"HSE06": -1, "r²SCAN": -3, "PBEsol": 0}}, "with pure p spin": {"all_electron_a_in_HSE06_MHz": -310, "VASP's_error_percent": {"HSE06": 22, "r²SCAN": 31, "PBEsol": 5}}, "VASP's_error_in_b_in_HSE06_percent": -2}}, "¹⁸¹Ta": {"I": "7/2", "γ/2π_MHz/T": 5.163, "Q_barn": 3.17, "natural_abundance_percent": 99.988, "tests_on_radicals": {"with pure d spin": {"all_electron_a_in_HSE06_MHz": -978, "VASP's_error_percent": {"HSE06": 28, "r²SCAN": 41, "PBEsol": 19}}}}, "¹⁷O": {"I": "5/2", "γ/2π_MHz/T": -5.774, "Q_barn": -0.0256, "natural_abundance_percent": 0.038, "tests_on_radicals": {"with s-like spin": {"all_electron_a_in_HSE06_MHz": -275, "VASP's_error_percent": {"HSE06": 3, "r²SCAN": 15, "PBEsol": 6}}, "with pure p spin": {"all_electron_a_in_HSE06_MHz": -58.8, "VASP's_error_percent": {"HSE06": 5, "r²SCAN": 69, "PBEsol": 19}}, "VASP's_error_in_b_in_HSE06_percent": 2}}, "⁹¹Zr": {"I": "5/2", "γ/2π_MHz/T": -3.975, "Q_barn": -0.176, "natural_abundance_percent": 11.22, "tests_on_radicals": {"with pure d spin": {"all_electron_a_in_HSE06_MHz": 241, "VASP's_error_percent": {"HSE06": 16, "r²SCAN": 58}}, "with s-like spin": {"all_electron_a_in_HSE06_MHz": -255, "VASP's_error_percent": {"HSE06": -12, "r²SCAN": -9, "PBEsol": -10}}, "VASP's_error_in_b_in_HSE06_percent": 0}}}, "about_the_shells": "No symmetry was imposed on the runs. The approximate point group has those of the crystal's operations that keep the nearby atoms within 0.07 Å (0.2 Å in a flexible network, if its bonds match), and the main spins and their couplings within 15%, in HSE06 or on a mesh if one was run. Spins and tensors are averaged over it, since the supercell and its k-point often have less symmetry than the defect. Where they split like nuclei by more than that, the group found is too low. A shell is the nuclei of one element that lie about as far from the defect's middle and whose principal values match within about 5% of the largest, by symmetry or by chance. Its values are their mean, and its place, neighbours and axis are those of one of them. Only the defect's own atoms, those with the most spin and the most strongly coupled are given, and none that lies nearly as close to the defect's image in the next cell. The values are for one frozen structure, whose spin can be gathered on fewer atoms than ESR finds. A real centre that hops or tunnels between like distortions shows their average, and one on another of the host's sites may differ.", "approximate_point_group": "C1", "shells": [{"nucleus": "⁶⁹Ga", "count": 1, "role": "the defect's own", "place_Å": "-0.91 -0.09 -1.63", "from_the_nearest_atom_with_the_most_spin_Å": 2.15, "neighbours": "6 O at 1.91 to 2.15 Å", "spin_on_each_atom": {"HSE06": -0.007, "DD-PBE0": -0.007, "r²SCAN": -0.008, "PBEsol": -0.007}, "spin_in_its_sphere_in_HSE06": {"s": -0.003, "p": -0.005, "d": -0.001}, "isotropic_a_MHz": {"HSE06": -43.2, "DD-PBE0": -43.6, "r²SCAN": -45.6, "PBEsol": -50.9}, "axial_b_MHz": {"HSE06": -0.73, "DD-PBE0": -0.71, "r²SCAN": -0.97, "PBEsol": -0.8}, "principal_values_in_HSE06_MHz": [-44.6, -42.8, -42.1], "axis_of_b_in_HSE06": "0.19 0.74 -0.64", "quadrupole_coupling_eQVzz/h_MHz": {"HSE06": 21.9, "DD-PBE0": 21.6, "r²SCAN": 20.1, "PBEsol": 17.9}, "η_in_HSE06": 0.8}, {"nucleus": "¹⁸¹Ta", "count": 1, "role": "the defect's own", "place_Å": "0.91 0.09 1.63", "from_the_nearest_atom_with_the_most_spin_Å": 4.1, "neighbours": "7 O at 1.95 to 2.26 Å", "spin_on_each_atom": {"HSE06": 0.0, "DD-PBE0": 0.0, "r²SCAN": -0.001, "PBEsol": -0.001}, "isotropic_a_MHz": {"HSE06": 0.78, "DD-PBE0": 0.76, "PBEsol": -0.92}, "axial_b_MHz": {"HSE06": 0.26, "DD-PBE0": 0.26, "r²SCAN": 0.26, "PBEsol": 0.24}, "principal_values_in_HSE06_MHz": [1.29, 0.59, 0.45], "axis_of_b_in_HSE06": "0.54 0.57 0.62"}, {"nucleus": "¹⁷O", "count": 1, "role": "the one with the most spin in HSE06", "place_Å": "-2.00 -1.66 -0.66", "neighbours": "1 Ga at 2.15 Å and 2 Zr at 2.27 to 2.30 Å", "spin_on_each_atom": {"HSE06": 0.892, "DD-PBE0": 0.871, "r²SCAN": 0.803, "PBEsol": 0.613}, "spin_in_its_sphere_in_HSE06": {"s": 0.013, "p": 0.703}, "isotropic_a_MHz": {"HSE06": -48.8, "DD-PBE0": -45.1, "r²SCAN": -95.5, "PBEsol": -22.7}, "core's_part_of_a_in_HSE06_MHz": 111, "axial_b_MHz": {"HSE06": -129, "DD-PBE0": -127, "r²SCAN": -118, "PBEsol": -88.1}, "principal_values_in_HSE06_MHz": [-308, 81.7, 79.6], "axis_of_b_in_HSE06": "-0.52 0.67 0.54", "quadrupole_coupling_eQVzz/h_MHz": {"HSE06": -14.5, "DD-PBE0": -14.2, "r²SCAN": -12.8, "PBEsol": -8.52}, "η_in_HSE06": 0.26}, {"nucleus": "¹⁷O", "count": 1, "place_Å": "-2.52 -1.01 1.95", "from_the_nearest_atom_with_the_most_spin_Å": 2.74, "neighbours": "3 Zr at 2.04 to 2.19 Å", "spin_on_each_atom": {"HSE06": 0.047, "DD-PBE0": 0.052, "r²SCAN": 0.065, "PBEsol": 0.083}, "spin_in_its_sphere_in_HSE06": {"s": 0.002, "p": 0.043}, "isotropic_a_MHz": {"HSE06": -9.9, "DD-PBE0": -9.57, "r²SCAN": -13.2, "PBEsol": -6.86}, "core's_part_of_a_in_HSE06_MHz": 6.98, "axial_b_MHz": {"HSE06": -8.37, "DD-PBE0": -9.17, "r²SCAN": -11.2, "PBEsol": -12.9}, "principal_values_in_HSE06_MHz": [-26.6, -1.72, -1.33], "axis_of_b_in_HSE06": "-0.20 -0.12 0.97", "quadrupole_coupling_eQVzz/h_MHz": {"HSE06": 1.25, "DD-PBE0": 1.25, "r²SCAN": 1.22, "PBEsol": 1.17}, "η_in_HSE06": 0.94}, {"nucleus": "¹⁷O", "count": 1, "place_Å": "-2.58 -4.34 -1.71", "from_the_nearest_atom_with_the_most_spin_Å": 2.93, "neighbours": "3 Zr at 2.04 to 2.18 Å", "spin_on_each_atom": {"HSE06": 0.023, "DD-PBE0": 0.025, "r²SCAN": 0.033, "PBEsol": 0.043}, "spin_in_its_sphere_in_HSE06": {"s": 0.001, "p": 0.021}, "isotropic_a_MHz": {"HSE06": -3.8, "DD-PBE0": -3.61, "r²SCAN": -5.47, "PBEsol": -2.36}, "core's_part_of_a_in_HSE06_MHz": 3.44, "axial_b_MHz": {"HSE06": -4.24, "DD-PBE0": -4.62, "r²SCAN": -5.7, "PBEsol": -6.81}, "principal_values_in_HSE06_MHz": [-12.3, 0.58, 0.29], "axis_of_b_in_HSE06": "0.45 0.89 0.02", "quadrupole_coupling_eQVzz/h_MHz": {"HSE06": -0.94, "DD-PBE0": -0.96, "r²SCAN": -1.03, "PBEsol": -0.99}, "η_in_HSE06": 0.5}, {"nucleus": "¹⁷O", "count": 1, "place_Å": "-2.60 0.80 -1.70", "from_the_nearest_atom_with_the_most_spin_Å": 2.74, "neighbours": "1 Ga at 1.91 Å and 2 Zr at 2.04 to 2.15 Å", "spin_on_each_atom": {"HSE06": 0.021, "DD-PBE0": 0.024, "r²SCAN": 0.037, "PBEsol": 0.061}, "spin_in_its_sphere_in_HSE06": {"s": 0.001, "p": 0.019}, "isotropic_a_MHz": {"HSE06": -4.02, "DD-PBE0": -4.09, "r²SCAN": -6.38, "PBEsol": -4.18}, "core's_part_of_a_in_HSE06_MHz": 3.05, "axial_b_MHz": {"HSE06": -4.03, "DD-PBE0": -4.62, "r²SCAN": -6.53, "PBEsol": -9.63}, "principal_values_in_HSE06_MHz": [-12.1, 0.11, -0.09], "axis_of_b_in_HSE06": "0.01 0.83 -0.56", "quadrupole_coupling_eQVzz/h_MHz": {"HSE06": -2.49, "DD-PBE0": -2.44, "r²SCAN": -2.17, "PBEsol": -1.91}, "η_in_HSE06": 0.19}, {"nucleus": "⁹¹Zr", "count": 1, "place_Å": "-1.27 -2.49 1.32", "from_the_nearest_atom_with_the_most_spin_Å": 2.27, "neighbours": "7 O at 2.04 to 2.27 Å", "spin_on_each_atom": {"HSE06": -0.013, "DD-PBE0": -0.013, "r²SCAN": -0.014, "PBEsol": -0.012}, "spin_in_its_sphere_in_HSE06": {"s": -0.002, "p": -0.001, "d": -0.009}, "isotropic_a_MHz": {"HSE06": 9.53, "DD-PBE0": 8.99, "r²SCAN": 9.3, "PBEsol": 8.25}, "axial_b_MHz": {"HSE06": 0.62, "DD-PBE0": 0.59, "r²SCAN": 0.63, "PBEsol": 0.44}, "principal_values_in_HSE06_MHz": [10.8, 9.25, 8.55], "axis_of_b_in_HSE06": "0.32 -0.57 0.76", "quadrupole_coupling_eQVzz/h_MHz": {"HSE06": -34.2, "DD-PBE0": -33.9, "r²SCAN": -32.9, "PBEsol": -31.1}, "η_in_HSE06": 0.24}, {"nucleus": "⁹¹Zr", "count": 1, "place_Å": "-3.88 -2.96 -0.96", "from_the_nearest_atom_with_the_most_spin_Å": 2.3, "neighbours": "7 O at 2.04 to 2.30 Å", "spin_on_each_atom": {"HSE06": -0.01, "DD-PBE0": -0.011, "r²SCAN": -0.012, "PBEsol": -0.01}, "spin_in_its_sphere_in_HSE06": {"s": -0.002, "p": -0.001, "d": -0.007}, "isotropic_a_MHz": {"HSE06": 9.24, "DD-PBE0": 9.02, "r²SCAN": 8.84, "PBEsol": 6.73}, "axial_b_MHz": {"HSE06": 0.59, "DD-PBE0": 0.56, "r²SCAN": 0.59, "PBEsol": 0.39}, "principal_values_in_HSE06_MHz": [10.4, 8.91, 8.38], "axis_of_b_in_HSE06": "0.80 0.60 -0.09", "quadrupole_coupling_eQVzz/h_MHz": {"HSE06": -30.3, "DD-PBE0": -29.8, "r²SCAN": -27.7, "PBEsol": -23.2}, "η_in_HSE06": 0.83}], "agreement_between_methods": {"about": "Each is against HSE06. The overlap is 1 − Σ|s − s′|/Σ(|s| + |s′|) over all atoms, and is 1 where their spins are the same. The counts and the mean are over the shells above that have a principal value of 5 MHz or more in HSE06, and the mean is of the changes' sizes, in the principal value whose axis lies nearest to that of HSE06's largest. DD-PBE0 has nearly HSE06's share of exact exchange in this host, so their agreement is little test.", "DD-PBE0": {"overlap_of_the_atoms'_spins": 0.98, "shells_with_the_same_sign_of_a": "7 of 7", "same_strongest_shell": true, "mean_change_in_the_largest_principal_value_percent": 5}, "r²SCAN": {"overlap_of_the_atoms'_spins": 0.91, "shells_with_the_same_sign_of_a": "7 of 7", "same_strongest_shell": true, "mean_change_in_the_largest_principal_value_percent": 22}, "PBEsol": {"overlap_of_the_atoms'_spins": 0.73, "shells_with_the_same_sign_of_a": "7 of 7", "same_strongest_shell": true, "mean_change_in_the_largest_principal_value_percent": 35}}, "host_crystal": {"space_group": "P2_1/c", "primitive_cell_Å": ["5.1534 0.0000 -0.0098", "0.0000 5.2249 0.0000", "-0.8617 0.0000 5.2606"], "supercell_matrix": [[-1, -2, -1], [1, -2, 1], [-2, 1, 1]], "nearest_image_Å": 12.5}, "run_times": ["a rough start in PBEsol or PBEsol+U, an HSE06 relaxation, and the couplings in HSE06 and then in the three other methods, in VASP (144 atoms): 8,350 s on 16 vCPUs (Intel Xeon)."]}